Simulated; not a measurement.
{"formula": "InAlP2", "space_group": "P-4m2", "property": "a dopant's or impurity's charge states, levels and formation energy", "of": {"defect": "interstitial Cu"}, "series": ["Guests between the atoms in InAlP2 (P-4m2)", "Cu between the atoms in different crystals"], "results": {"r²SCAN": {"method": {"name": "r²SCAN supercell at one k-point, searched from several starting structures in PBEsol, corrected for its size, and set against HSE06's band edges, with the energies of the states that are stable or nearly so from a larger supercell of 96 atoms", "program": "VASP 6.6.1 for the supercells and the alignment of the band edges, and our DFT code for the host's permittivities, gap in HSE06 and competing phases, with our own scripts for the search, the relaxations and the size correction", "known_error": "As it's run here, against 10 measured levels of interstitials (all in Si or Ge), this method was 0.08 eV off on average, or 7% of the gap (18% at worst), where guessing mid-gap is 27% off. Any that it didn't find in the gap (2) count as at its edge. That passed our mark. The tests of the method as it's run here weren't blind: the calculation, and our rules for which values count, were refined after results on those cases had been seen, though nothing was fitted to them. Formation energies were checked only for 8 interstitial 3d metals in Si, and were 0.43 eV (16%) from measured ones on average, and mostly too low.", "formation_energies": "They are VASP's, all raised by 0.01 eV, which is our DFT code's difference from it on single points at a charge of +1, each with its own elements. That is because VASP's PAW files here are lighter."}, "values": {"host_band_gap_in_HSE06_eV": 2.27, "stable_charges": [1, 0], "transition_levels": [{"charges": "+1/0", "rests_on": "a hydrogen-like model with r²SCAN's band mass", "above_valence_band_eV": 2.22, "below_conduction_band_eV": 0.05, "kind": "shallow donor"}], "formation_energy_with_fermi_level_at_valence_band_top_eV": {"+2": 0.67, "+1": -0.01, "0": 2.21, "-1": 4.51}, "formation_energy_with_fermi_level_in_mid_gap_eV": 1.12, "growth_for_these_energies": {"favours_the_defect": "most", "chemical_potentials_from_elements_at_0_K_eV": {"Cu": 0.0}, "in_equilibrium_with": ["elemental Cu"]}}, "bader_charges": {"method": "Bader's partition of r²SCAN's density in our DFT code, on VASP's structures and spins, in units of e. They are usually much smaller than formal charges.", "by_the_cell's_charge": {"+1": {"guest": 0.29, "nearest_neighbours": [{"element": "In", "count": 1, "mean_charge": 0.98, "in_the_perfect_crystal": 0.97}, {"element": "Al", "count": 4, "mean_charge": 2.21, "in_the_perfect_crystal": 2.2}, {"element": "P", "count": 4, "mean_charge": -1.59, "in_the_perfect_crystal": -1.58}]}}}, "second_code": {"method": "Our DFT code repeated the stable states in r²SCAN as single points on VASP's structures and spins, with its own PAW files and its own energies of the elements. It then searched each for a lower electronic state, with the spin free and the atoms held. The structures, the band edges, any change in a larger supercell and any hydrogen-like estimate are taken from the first calculation, so those aren't checked.", "formation_energy_from_the_elements_in_mid_gap": {"VASP_eV": 1.12, "dft_eV": 1.12, "difference_as_percent": 0.4}, "search_by_charge": {"+1": "It found no state more than 0.05 eV lower."}}}, "HSE06": {"method": {"name": "HSE06 supercell at one k-point, with the atoms relaxed from where r²SCAN left them after a search in PBEsol, and corrected for its size, with r²SCAN's changes of energy in a larger supercell of 96 atoms", "program": "Our DFT code, after the semilocal runs in VASP 6.6.1, with our own scripts for the search, the relaxations and the size correction", "known_error": "As it's run here, against 9 measured levels of interstitials (all in Si or Ge), this method was 0.13 eV off on average, or 12% of the gap (28% at worst), where guessing mid-gap is 26% off. Any that it didn't find in the gap (2) count as at its edge. That missed our pass mark, since it lacked over a fifth of the levels. It gave no value for 1 more. The tests of the method as it's run here weren't blind: the calculation, and our rules for which values count, were refined after results on those cases had been seen, though nothing was fitted to them."}, "values": {"host_band_gap_eV": 2.27, "stable_charges": [1, 0], "transition_levels": [{"charges": "+1/0", "rests_on": "a hydrogen-like model with r²SCAN's band mass", "above_valence_band_eV": 2.22, "below_conduction_band_eV": 0.05, "kind": "shallow donor"}]}}, "DD-RSH-CAM": {"method": {"name": "DD-RSH-CAM supercell at one k-point, with the atoms relaxed from where r²SCAN left them after a search in PBEsol, and corrected for its size, with r²SCAN's changes of energy in a larger supercell of 96 atoms", "program": "Our DFT code, after the semilocal runs in VASP 6.6.1, with our own scripts for the search, the relaxations and the size correction", "known_error": "As it's run here, against 9 measured levels of interstitials (all in Si or Ge), this method was 0.23 eV off on average, or 20% of the gap (54% at worst), and mostly too high, where guessing mid-gap is 26% off. Any that it didn't find in the gap (2) count as at its edge. That missed our pass mark, since it lacked over a fifth of the levels. It gave no value for 1 more. The tests of the method as it's run here weren't blind: the calculation, and our rules for which values count, were refined after results on those cases had been seen, though nothing was fitted to them."}, "values": {"host_band_gap_eV": 2.38, "stable_charges": [1, 0], "transition_levels": [{"charges": "+1/0", "rests_on": "a hydrogen-like model with r²SCAN's band mass", "above_valence_band_eV": 2.33, "below_conduction_band_eV": 0.05, "kind": "shallow donor"}]}}}, "agreement": "The functionals r²SCAN, HSE06 and DD-RSH-CAM agree that this defect can turn positive (a donor level), and that it is stable at a charge of +1 and 0. A level counts here however deep it is, and needn't dope the crystal. The one level that can be compared is (+1/0): r²SCAN, HSE06 and DD-RSH-CAM make it shallow by the same hydrogen-like model, and differ by under 1% of the gap. These results aren't independent: the hybrids start from r²SCAN's structures and spins, or from each other's, and try no other charge, and r²SCAN takes HSE06's band edges.", "formation_energy_from_the_elements_in_mid_gap": {"about": "The guest comes from its element at 0 K, and any atom that it replaces returns to its own, so no compound limits their chemical potentials. The Fermi level is in the middle of HSE06's gap, and each method has its own lowest charge there. The elements have r²SCAN's structures and magnetic orders in each method, but for weak moments and moves worth under 0.05 eV, and any change that r²SCAN found in a larger supercell is added in each. Unless it's noted otherwise, the r²SCAN and rev-vdW-DF2 values are VASP's, shifted by our DFT code's difference from it on single points in r²SCAN. The HSE06 value comes from the same code and supercells as its levels, with no dispersion forces. The rev-vdW-DF2 value comes from single points in VASP on r²SCAN's structures and spins, at each charge within 0.5 eV of the lowest in r²SCAN. HSE06's and rev-vdW-DF2's formation energies haven't been checked against measurements.", "r²SCAN": {"program": "VASP, shifted towards our DFT code", "charge": 1, "energy_eV": 1.12}, "HSE06": {"program": "our DFT code", "charge": 1, "energy_eV": 0.93, "by_charge_with_fermi_level_at_valence_band_top_eV": {"+1": -0.2}}, "rev-vdW-DF2": {"program": "VASP, shifted towards our DFT code", "charge": 1, "energy_eV": 1.19}, "agreement": {"on_the_sign": "they agree", "spread_eV": 0.26, "spread_as_percent_of_the_mean_size": 24}}, "explaining_quantities": {"about": "These are for the first supercell, and the charges that came out stable, except those whose energy is only an estimate. Each functional relaxes from the last one's structure, and stops once it's predicted to gain under 8 meV more (16 in r²SCAN, after its first step), so distances may be a few hundredths of an Å off its own minimum, or still the last one's. One k-point can split bonds that should be equal, by as much as 6% for a soft centre in a narrow gap, and so a splitting of that size doesn't show a real distortion. A guest's move off its site may be false too. Orbitals are Kohn–Sham ones at the supercell's one k-point, which misses the band edges, and count from that functional's own valence-band top with no correction for the cell's charge, so they aren't transition levels. The nearest atoms needn't all be bonded.", "host_band_edges_on_r²SCAN's_structure_with_the_mean_potentials_aligned": {"r²SCAN": {"valence_band_top_eV": 0.0, "conduction_band_bottom_eV": 1.92}, "HSE06": {"valence_band_top_eV": -0.27, "conduction_band_bottom_eV": 2.0}}, "host_static_permittivity_in_r²SCAN_principal_values": [10.9, 10.9, 11.0], "r²SCAN": {"moments_and_shares": "within VASP's atomic spheres", "by_charge": {"+1": {"no_atom_moved_in_this_functional": true, "nearest_atoms_Å": {"P": [2.4, 2.4, 2.41, 2.42], "Al": [2.86, 2.86, 2.88, 2.9], "In": [2.91, 2.93]}, "largest_move_of_a_host_atom_Å": 0.08, "the_cell's_moment_μB": 0, "highest_filled_orbital": {"eV": -0.34, "percent_on_the_guest": 20}, "lowest_empty_orbital": {"eV": 2.0, "percent_on_the_guest": 17}}}}, "HSE06": {"moments_and_shares": "Hirshfeld's and Voronoi's, in our DFT code", "by_charge": {"+1": {"nearest_atoms_Å": {"P": [2.41, 2.41, 2.42, 2.42], "Al": [2.86, 2.87, 2.89, 2.9], "In": [2.92, 2.93]}, "largest_move_of_a_host_atom_Å": 0.08, "the_cell's_moment_μB": 0, "highest_filled_orbital": {"eV": -0.42, "percent_on_the_guest": 6}, "lowest_empty_orbital": {"eV": 2.43, "percent_on_the_guest": 6}}}}, "DD-RSH-CAM": {"moments_and_shares": "Hirshfeld's and Voronoi's, in our DFT code", "by_charge": {"+1": {"nearest_atoms_Å": {"P": [2.41, 2.42, 2.43, 2.43], "Al": [2.87, 2.87, 2.89, 2.9], "In": [2.92, 2.94]}, "largest_move_of_a_host_atom_Å": 0.08, "the_cell's_moment_μB": 0, "highest_filled_orbital": {"eV": -0.45, "percent_on_the_guest": 2}, "lowest_empty_orbital": {"eV": 2.58, "percent_on_the_guest": 4}}}}}, "structure": {"host": {"relaxed_in": "r²SCAN", "relaxed_by": "our DFT code", "cell": {"a": 4.016, "c": 5.694}, "sites": [["In", "1a", 0, 0, 0], ["Al", "1c", 0.5, 0.5, 0.5], ["P", "2g", 0, 0.5, 0.2724]], "starting_structure": "a calculated one, made by putting other elements into a structure from the Materials Project or the Crystallography Open Database and relaxing it with the learned potential PET-OMat"}, "defect_in_r²SCAN": {"supercell_vectors_Å": [[-4.016, -8.033, -5.694], [4.016, -8.033, 5.694], [-8.033, 4.016, 5.694]], "the_16_nearest_atoms_from_the_guest_by_charge_Å": {"+1": [["P", 2.01, 0.0, 1.3], ["P", -0.02, 2.01, -1.31], ["P", -2.04, -0.01, 1.29], ["P", -0.03, -2.03, -1.31], ["Al", 2.02, 2.02, -0.01], ["Al", 2.01, -2.04, -0.01], ["Al", -2.05, 2.02, -0.01], ["Al", -2.06, -2.04, -0.01], ["In", -0.01, 0.0, 2.91], ["In", -0.02, -0.01, -2.93], ["P", 1.98, 4.02, 1.28], ["P", 4.01, -2.0, -1.3], ["P", 4.01, 2.0, -1.31], ["P", -2.02, 4.01, 1.29], ["P", 1.98, -4.03, 1.29], ["P", -2.03, -4.03, 1.29]]}}}, "notes": {"on all the methods": ["Charges from +3 to −1 were calculated, in a supercell of 48 atoms whose images lie 10.6 Å apart. There, at one mean-value k-point, away from Γ, VASP relaxed 86 defect structures with PBEsol, and then, with r²SCAN, the best at each charge that the defect held. A relaxation stops, often at its first step in the second functional, once it is predicted to gain under 4 meV more in the first or 8 meV in the second (16 after its first step), and that gain is counted. One that runs out of steps may have up to 50 meV left. The size correction (after Kumagai and Oba) uses a static permittivity of 10.9 to 11.0 by axis. Of the structures in PBEsol, 60 began from random places, at charges of +2, +1 and −1, and five of these came to no usable end. An earlier best structure at each such charge was also relaxed further in PBEsol, towards a tolerance of 0.2 meV. Where PBEsol left other forms near the best there, the lowest few were relaxed in r²SCAN too. Last, two in PBEsol began from the best structure of a nearby charge. That stage found no clearly lower state that is counted.", "Only its likeliest places and some random ones were calculated, so a lower one may have been missed.", "A guest that takes a host atom's site, and leaves that atom between the others, can count as this defect too, but the search often misses such forms. The values aren't compared with those of the two as separate defects, which may cost less.", "Only the nearest neighbours are listed, so longer bonds may be left out.", "Every value leaves out spin–orbit coupling, which in r²SCAN narrows the host's gap by 0.05 eV (3%).", "The host was relaxed with its symmetry kept. On a coarser k-mesh that both codes took, VASP's gap with the supercell's PAW files differs from our DFT code's in HSE06 by +0.003 eV (+0.1%), and in DD-RSH-CAM by +0.011 eV (+0.5%).", "DD-RSH-CAM's share of exact exchange comes from the electronic permittivity in r²SCAN, and wasn't made self-consistent. Fitted to the screening in the random-phase approximation on r²SCAN's bands, its inverse range is 1.22 Å⁻¹.", "The search can still miss a lower structure. In 91 settled defects of a random sample, twelve further random starting structures at each charge that they held lowered the least energy at some Fermi level by over 0.1 eV in 11, in r²SCAN's first supercell. The median of those falls was 0.4 eV (17% of the gap), and the largest 1.9 eV. Counting unstable charges too, 27 of 424 states fell by over 0.1 eV. This record's search had one more round than was tested there, and how often that still misses a structure wasn't measured.", "To scale any error here, 0.1 eV is 4.4% of this crystal's gap in HSE06. The tests and other runs of ours that the methods' notes cite mostly used earlier builds of the programs."], "on r²SCAN": ["Aligned by the mean electrostatic potential, HSE06's valence-band top lies 0.27 eV below r²SCAN's, and its conduction-band bottom 0.08 eV above r²SCAN's, whose gap is 1.92 eV with the supercell's settings. Unless it is said below, a deep level stays put while those edges move, so its depth changes by that edge's shift.", "With r²SCAN, VASP also relaxed the states that are stable or nearly so in a larger supercell, of 96 atoms whose images lie 13.9 Å apart, and corrected them likewise. That changed their energies by −0.02 eV at +1 and 0.00 eV at −1. The results include those changes, while the structures are the first cell's. Any other charge takes the change of the nearest one that was repeated. Counting from the valence-band top, the first cell alone gave (+1/0) shallow, about 0.047 eV from the conduction-band bottom by a hydrogen-like model.", "The level (+1/0) is shallow: no deeper state of its electron was found by a search that began in PBEsol, and a hydrogen-like model with a calculated band mass of 0.42 free-electron masses binds it by roughly 0.047 eV. No negative state was found to be stable in the gap (though −1 misses by only 0.04 eV).", "At a charge of +1, it has 4 P at 2.41 Å, 4 Al at 2.86 to 2.90 Å and 1 In at 2.91 Å.", "At a charge of −1 it or the atoms near it can rearrange, but the best such structure that was found misses being stable by 0.04 eV where it comes nearest: it has 3 P at 2.37 to 2.40 Å, 2 Al at 2.43 Å and 2 In at 2.52 to 2.68 Å.", "Where Cu has a partly filled d or f shell, its levels are less sure, since r²SCAN misplaces such a shell.", "With the Fermi level less than 0.01 eV above the valence-band top its energy is below zero, so it would form until it had pushed the Fermi level back.", "At a charge of +2, where it isn't stable, the last carriers may be the band's own, which only so small a cell holds near the defect.", "The chemical potentials rest on energies at 0 K in r²SCAN, by our DFT code, of the elements, the host and any competing phases, each relaxed within its symmetry and searched for lower magnetic states in small cells. Those phases were picked from lists of known and predicted crystals by earlier calculations and learned potentials' estimates, so one may have been missed. Unmeasured cells that seem to be only the host with a little of the guest weren't counted."], "on HSE06": ["Our DFT code then relaxed the perfect cell and four of the defect's structures in HSE06, on the same lattice. The perfect cell's atoms hardly moved. The valence-band top and the gap of 2.27 eV are HSE06's by our DFT code for the crystal's own cell, whose atoms were relaxed likewise, but on a k-mesh and with its symmetry kept. That hardly changed the gap.", "At each structure's end our DFT code searched for a lower electronic state, with the net spin free. The atoms were held in that search, so it can miss a state that is lower only once they have moved. For the states that count it found none more than 0.03 eV lower.", "With r²SCAN, VASP also relaxed the states that are stable or nearly so in a larger supercell, of 96 atoms whose images lie 13.9 Å apart, and corrected them likewise. That changed their energies by −0.02 eV at +1 and 0.00 eV at −1. HSE06 wasn't run in that cell, and its energies at those charges are given the same changes. Any other charge takes the change of the nearest one that was repeated.", "As the Fermi level rises through the gap, the defect's charge goes from +1 to 0. (+1/0) is shallow: no deeper state of its electron was found, and a hydrogen-like model with a calculated band mass of 0.42 free-electron masses binds it by roughly 0.047 eV. No negative state was found to be stable in the gap (though the crossing (+1/−1) lies only 0.09 eV inside the conduction band).", "Counting from the valence-band top, the study from r²SCAN's energies, in the same gap, has (+1/0) shallow, about 0.047 eV from the conduction-band bottom by a hydrogen-like model.", "At a charge of +1, it has 4 P at 2.41 Å, 4 Al at 2.86 to 2.90 Å and 2 In at 2.93 Å.", "At a charge of −1 it can rearrange, but the best such structure that was found misses being stable by 0.22 eV where it comes nearest: it has 3 P at 2.38 to 2.41 Å, 2 Al at 2.42 Å and 2 In at 2.53 to 2.67 Å, and one In atom has moved 0.7 Å towards it.", "In HSE06 some of the charge is in a band at a charge of 0, so that state is left out.", "The defect's own relaxation in HSE06 gained 0.02 eV at +2, 0.01 eV at +1 and 0.02 eV at −1.", "Where Cu has a partly filled d or f shell, its levels are less sure, since its starting structures and spins come from semilocal functionals, and a hybrid too can misplace such a shell.", "These further numbers aren't settled. A state at a charge of 0 isn't counted, since some of the charge is in a band. If it is counted, then by HSE06's own states, at +2, +1, 0 and −1, (+1/0) lies 0.08 eV below the conduction-band bottom. The energy of so spread an electron depends on the cell. At its one k-point, the perfect crystal's lowest empty level lies 0.28 eV above the conduction-band bottom, and the electron gains up to 0.12 eV by exchange with itself.", "A shallow level's depth isn't the hybrid's own, since the model takes the mass and permittivity that the study in r²SCAN used."], "on DD-RSH-CAM": ["Our DFT code then relaxed the perfect cell and four of the defect's structures in DD-RSH-CAM, on the same lattice. The perfect cell's atoms moved by up to 0.01 Å, which gained 0.00 eV, and the defect's structures were given the same moves beforehand. The valence-band top and the gap of 2.38 eV are DD-RSH-CAM's by our DFT code for the crystal's own cell, whose atoms were relaxed likewise, but on a k-mesh and with its symmetry kept. That hardly changed the gap. DD-RSH-CAM's share of exact exchange falls from 100% at short range to 12% at long range, which is the inverse of the crystal's electronic permittivity, and is half way between at 0.4 Å.", "At each structure's end our DFT code searched for a lower electronic state, with the net spin free. The atoms were held in that search, so it can miss a state that is lower only once they have moved. For the states that count it found none more than 0.03 eV lower.", "With r²SCAN, VASP also relaxed the states that are stable or nearly so in a larger supercell, of 96 atoms whose images lie 13.9 Å apart, and corrected them likewise. That changed their energies by −0.02 eV at +1 and 0.00 eV at −1. DD-RSH-CAM wasn't run in that cell, and its energies at those charges are given the same changes. Any other charge takes the change of the nearest one that was repeated.", "As the Fermi level rises through the gap, the defect's charge goes from +1 to 0. (+1/0) is shallow: no deeper state of its electron was found, and a hydrogen-like model with a calculated band mass of 0.42 free-electron masses binds it by roughly 0.047 eV. No negative state was found to be stable in the gap (though the crossing (+1/−1) lies only 0.13 eV inside the conduction band).", "Counting from the valence-band top, the study from r²SCAN's energies, in HSE06's gap of 2.3 eV, has (+1/0) shallow, about 0.047 eV from the conduction-band bottom by a hydrogen-like model.", "At a charge of +1, it has 4 P at 2.42 Å, 4 Al at 2.87 to 2.90 Å and 2 In at 2.93 Å.", "At a charge of −1 it can rearrange, but the best such structure that was found misses being stable by 0.32 eV where it comes nearest: it has 3 P at 2.40 Å, 2 Al at 2.43 Å and 2 In at 2.54 to 2.70 Å.", "In DD-RSH-CAM some of the charge is in a band at a charge of +2 and 0, so those are left out.", "The defect's own relaxation in DD-RSH-CAM gained 0.01 eV at +1 and 0.02 eV at −1.", "Where Cu has a partly filled d or f shell, its levels are less sure, since its starting structures and spins come from semilocal functionals, and a hybrid too can misplace such a shell.", "These further numbers aren't settled. A state at a charge of 0 isn't counted, since some of the charge is in a band. If it is counted, then by DD-RSH-CAM's own states, at +2, +1, 0 and −1, (+1/0) lies 0.14 eV below the conduction-band bottom. The energy of so spread an electron depends on the cell. At its one k-point, the perfect crystal's lowest empty level lies 0.29 eV above the conduction-band bottom, and the electron gains up to 0.21 eV by exchange with itself.", "A shallow level's depth isn't the hybrid's own, since the model takes the mass and permittivity that the study in r²SCAN used."]}, "run_times": ["HSE06 single point, with a search for lower states, in our DFT code (48 atoms): 249 s on 8 vCPUs (Intel Xeon).", "HSE06 relaxation, with a search for lower states, in our DFT code, 5 runs (48 to 49 atoms): 144 to 729 s each on 8 vCPUs (AMD EPYC, Intel Xeon).", "HSE06 band edges of the host in our DFT code, 2 runs (4 atoms): 5 to 6 s each on 16 vCPUs (AMD EPYC).", "HSE06 relaxation of the host's own cell in our DFT code (4 atoms): 10 s on 8 vCPUs (Intel Xeon).", "DD-RSH-CAM single point, with a search for lower states, in our DFT code (48 atoms): 265 s on 8 vCPUs (Intel Xeon).", "DD-RSH-CAM relaxation, with a search for lower states, in our DFT code, 5 runs (48 to 49 atoms): 183 to 1,072 s each on 8 vCPUs (Intel Xeon).", "DD-RSH-CAM band edges of the host in our DFT code, 2 runs (4 atoms): 6 to 7 s each on 16 vCPUs (AMD EPYC).", "DD-RSH-CAM relaxation of the host's own cell in our DFT code (4 atoms): 28 s on 8 vCPUs (Intel Xeon).", "HSE06 single point of a reference in our DFT code (1 atoms): 14 s on 8 vCPUs (AMD EPYC).", "r²SCAN single point, with a search for lower states, in our DFT code, 2 runs (48 to 49 atoms): 27 to 84 s each on 8 vCPUs (AMD EPYC, Intel Xeon).", "r²SCAN single point of a reference in our DFT code (1 atoms): 4 s on 8 vCPUs (AMD EPYC)."]}